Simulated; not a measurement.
{"formula": "Y2CuAl8", "space_group": "P4/mmm", "property": "plasma frequency and Fermi velocity", "method": {"name": "r²SCAN", "program": "The DFT code and BoltzTraP2 26.3.1", "known_error": "In our tests on 28 metals, its plasma frequencies missed the measured ones by 13% in the median and were mostly too high, most of all in the magnets Fe and FeSn, at 1.7 and 2.6 times the measured."}, "notes": ["BoltzTraP2 interpolated the bands from 252 irreducible k-points. The sums over the Fermi surface are at 300 K, without spin–orbit coupling. The plasma frequency is Drude's, unscreened. All electrons are taken to have one mean free path λ, which isn't calculated. Correlations that make electrons heavier are left out."], "structure": {"cell": {"a": 4.269, "c": 11.014}, "sites": [["Y", "2g", 0, 0, 0.3102], ["Cu", "1a", 0, 0, 0], ["Al", "2e", 0, 0.5, 0.5], ["Al", "2h", 0.5, 0.5, 0.303], ["Al", "4i", 0, 0.5, 0.1222]], "relaxed_in": "r²SCAN", "starting_structure": "a calculated one from the Alexandria database"}, "values": {"plasma_frequency_eV": 4.87, "rms_fermi_velocity_1e5_m_per_s": 6.99, "resistivity_times_mean_free_path_1e-16_ohm_m2": 16.4, "lowest_plasma_frequency_eV": 3.57, "highest_plasma_frequency_eV": 5.41, "resistivity_times_mean_free_path_along_best_axis_1e-16_ohm_m2": 13.8, "resistivity_times_mean_free_path_along_worst_axis_1e-16_ohm_m2": 26.5}, "ground_state": {"method": "r²SCAN", "program": "dft", "energy_above_hull_meV_per_atom": 51, "magnetic_order": "none"}, "notes_on_the_results": {"notes": ["The plasma frequency is 5.41 eV in the ab plane and 3.57 along c, with a root mean square of 4.87. On their own k-mesh, these sums have 0.34 states per eV and atom at the Fermi level.", "The resistivity times λ is 13.8 × 10⁻¹⁶ Ω m² in the ab plane and 26.5 along c, with a harmonic mean of 16.4."]}, "run_times": {"this_property": ["r²SCAN single point with band energies (11 atoms, 256 k-points, bands at 50 k-points): 12 s on 4 vCPUs (AMD EPYC).", "r²SCAN single point with band energies, 4 runs (11 atoms, 256 k-points): from 4 s (bands at 105 k-points) to 13 s (bands at 320 k-points) on 16 vCPUs (AMD EPYC), summing to 33 s.", "BoltzTraP2, band interpolation and Boltzmann transport, 3 runs (11 atoms, 5 bands): from 8 s (50 irreducible k-points) to 12 s (252 irreducible k-points) on 4 vCPUs, summing to 28 s.", "Together these used 11 vCPU-minutes."]}}